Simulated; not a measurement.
{"formula": "EuGa3(BO3)4", "space_group": "C2", "property": "orbital make-up of the electronic states", "method": {"name": "r²SCAN, with Löwdin's projections of the states", "program": "our DFT code", "known_error": "In our tests on 61 crystals, our DFT code and VASP agreed within 0.05 eV on a centre and 1 point on a share nine times in ten, but another choice of orbitals often changes a share by 10 to 60% of itself, and typically moves a centre by 0.1 eV, or by 0.3 for an early metal's d and 0.7 for a metal's p."}, "notes": ["Our DFT code projects the states on free atoms' orbitals, made orthogonal by Löwdin's method, and our own script averages over energy, so counts and shares are approximate.", "A shell's centre is the mean energy of the middle 80% of its filled states, over all its element's atoms, and its marks are the means around their 10% and 90% points. Its count includes its share of the bonds, so a formally empty shell has one too.", "What a shell has below the lowest energy that is counted, as in the 2s bands of N, O and F, is left out, so its count can be short.", "Energies are from the valence-band top, and states are counted down to −12 eV, or −17 for Ga 4s. A shell may have gaps between its marks, so its centre is a mean and needn't be a level. Weight in a distant band can pull a mark far out, and the centre too.", "The shares of the highest filled and the lowest empty state are means over any states that are degenerate with them. Those within 0.3 eV can differ, since a flatter band nearby can outweigh that state.", "The rest of the states lies in shells that aren't named, such as most elements' outer s, or in no orbital, as between the atoms. Most metals' empty p shells aren't projected on, so their neighbours' counts and shares take in part of that weight.", "The d shell of Eu is wide enough to take in part of the neighbours' states, so its weight in the filled states can be too high.", "These states are calculated without spin–orbit coupling, which would split Eu 4f.", "The remaining notes are on the crystal's structure and ground state.", "r²SCAN puts Eu's filled 4f levels too high, which narrows the gap of a compound of divalent Eu or closes it, and its volume can be 5% too small. It also binds trivalent Eu too weakly, by about 0.6 eV for each Eu atom beyond its usual error, in our test against measurement.", "Beside the open 4f shell of trivalent Ce, Eu or Yb, the gap in r²SCAN usually opens at the 4f levels, and was 4 to 8 times too narrow in our tests on five oxides.", "r²SCAN can choose the wrong magnetic order, or give one to a crystal that really has none."], "caution": "The crystal's structure or ground state is in some doubt; see the notes after the results.", "structure": {"cell": {"a": 7.503, "b": 9.337, "c": 6.061, "beta": 114.05}, "sites": [["Eu", "2a", 0, 0, 0], ["Ga", "2a", 0, 0.4187, 0], ["Ga", "4c", 0.2193, 0.7529, 0.5396], ["B", "2b", 0, 0.0302, 0.5], ["B", "2b", 0, 0.472, 0.5], ["B", "4c", 0.2192, 0.6996, 0.0547], ["O", "2b", 0, 0.6198, 0.5], ["O", "2b", 0, 0.8827, 0.5], ["O", "4c", 0.0724, 0.3994, 0.3555], ["O", "4c", 0.0996, 0.0973, 0.3859], ["O", "4c", 0.1691, 0.7841, 0.204], ["O", "4c", 0.1961, 0.2598, 0.0885], ["O", "4c", 0.2052, 0.553, 0.0427]], "relaxed_in": "r²SCAN", "starting_structure": "a calculated one from the Materials Project"}, "values": {"filled_shells": {"Eu 5d": {"electrons_per_atom": 1.0, "centre_eV": -3.29, "lower_mark_eV": -6.3, "upper_mark_eV": -1.2}, "Eu 4f": {"electrons_per_atom": 6.2, "centre_eV": -1.07, "lower_mark_eV": -1.9, "upper_mark_eV": -0.5}, "Ga 4s": {"electrons_per_atom": 0.5, "centre_eV": -6.77, "lower_mark_eV": -8.2, "upper_mark_eV": -3.1}, "Ga 4p": {"electrons_per_atom": 0.8, "centre_eV": -4.63, "lower_mark_eV": -7.0, "upper_mark_eV": -1.9}, "B 2p": {"electrons_per_atom": 1.0, "centre_eV": -4.67, "lower_mark_eV": -6.6, "upper_mark_eV": -2.5}, "O 2p": {"electrons_per_atom": 4.9, "centre_eV": -3.03, "lower_mark_eV": -6.6, "upper_mark_eV": -0.8}}, "shares_within_0.3_eV_of_the_valence_band_top_percent": {"O 2p": 86, "Eu 4f": 10, "B 2p": 1, "Eu 5d": 1, "the rest": 2}, "shares_within_0.3_eV_of_the_conduction_band_bottom_percent": {"Eu 4f": 83, "O 2p": 15, "Eu 5d": 1, "the rest": 1}, "shares_of_the_highest_filled_state_percent": {"O 2p": 84, "Eu 4f": 13, "the rest": 2}, "shares_of_the_lowest_empty_state_percent": {"Eu 4f": 88, "O 2p": 10, "the rest": 1}, "other_spins_edge_below_the_valence_band_top_eV": 0.13, "other_spins_edge_above_the_conduction_band_bottom_eV": 3.95, "top_and_bottom_have_opposite_spins": false}, "ground_state": {"method": "r²SCAN", "program": "our DFT code", "energy_above_hull_meV_per_atom": 7, "magnetic_order": "ferromagnetic", "kind_of_order_is_decided_in_this_method": false}, "notes_on_the_results": {"notes": ["The remaining notes are on the crystal's structure and ground state.", "The crystal's relaxation began in space group R32 with 20 atoms in the primitive cell, and didn't keep that symmetry.", "Its Eu has a moment of about 6 μB, which marks it as trivalent, or nearly so. The real trivalent ion has no moment in its ground state, since its orbital moment, which is left out here, cancels its spin. r²SCAN also puts its one empty majority-spin 4f level at or just above the Fermi level, which closes any real gap or makes it far too narrow.", "The magnetic order is undecided, since the lowest states are too close to rank with confidence."]}, "run_times": {"this_property": ["Our DFT code, r²SCAN single point with density of states (20 atoms, 6×6×6 k-mesh, 10×10×10 k-mesh for the density of states, spin-polarised): 2.2 min on 16 vCPUs (AMD EPYC)."]}}